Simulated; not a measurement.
{"formula": "NbWZn4", "space_group": "F-43m", "property": "optical response and colour of a metal", "method": {"name": "r²SCAN", "program": "dft", "known_error": "In our tests on 21 metals, its reflectance near 633 nm missed the measured one by 4 percentage points in the median, but by 19 to 28 in copper, TiN and AuAl₂, and in an earlier test by 38 in VN."}, "notes": ["The spectrum is that of independent particles, without local fields or spin–orbit coupling. The free electrons' damping isn't calculated, but taken as 0.1 eV. The transitions between bands are smeared by 0.1 eV, and their lifetimes, which would smooth peaks and dips, are left out.", "A reflectance is a flat surface's at normal incidence, and the colour is that of its mirror reflection in daylight. They and ε are means over polarisations. The film is free-standing and has that mean ε, and the sunlight is AM1.5G. The sphere is far smaller than the wavelength, and a value for a range is a mean over photon energy. The dip is the lowest clear local minimum from 390 to 750 nm, and its place is only rough.", "The lowest plasmon is taken as the first energy at which ε₁ rises through zero with an ε₂ under 2, or under 5 if that zero is sharp. The strongest peak of energy loss can lie far higher. Over 8 eV ε₁ often grazes zero, so the plasmon can be many eV wide, and another zero could have counted. Its energy hasn't been tested against measurement."], "structure": {"cell": {"a": 6.97}, "sites": [["Nb", "4a", 0, 0, 0], ["W", "4c", 0.25, 0.25, 0.25], ["Zn", "16e", 0.6246, 0.6246, 0.6246]], "relaxed_in": "r²SCAN", "starting_structure": "a calculated one from the Alexandria database"}, "values": {"unscreened_plasma_energy_of_free_electrons_eV": 3.67, "lowest_plasmon_eV": 17.03, "interband_onset_eV": null, "reflectance_percent": {"450 nm": 50, "550 nm": 52, "633 nm": 50, "650 nm": 51}, "permittivity_at_633_nm": {"ε1": 5.9, "ε2": 20}, "dip_in_reflectance": {"wavelength_nm": 620, "reflectance_percent": 49}, "interband_ε2": {"0.5 eV": 55, "0.75 eV": 27, "1 eV": 24, "1.25 eV": 31, "1.5 eV": 25, "2 eV": 19, "3 eV": 23, "5 eV": 7.6}, "colour_CIELAB": {"L*": 77, "a*": -1, "b*": 0, "C*": 1}, "sunlight_absorbed_by_an_opaque_piece_percent": 46, "daylight_through_a_10_nm_film_percent": 21, "absorption_of_a_small_sphere_in_water_um2_per_um3": {"400 to 700 nm": 11, "700 to 1350 nm": 4.6}, "mean_interband_ε2_from_800_to_2500_nm": 30}, "ground_state": {"method": "r²SCAN", "program": "dft", "energy_above_hull_meV_per_atom": 49, "magnetic_order": "none"}, "notes_on_the_results": {"notes": ["The mean ε₁ first rises through zero at 0.80 eV, but with an ε₂ of 28 that is too damped to count as a plasmon. The lowest zero that is sharp, or has little loss, is the plasmon at 17.03 eV.", "Up to 8 eV, the mean ε₂ of the transitions between bands has local peaks of 65 at 0.4 eV, 31 at 1.2 eV and 16 at 6.8 eV. It is already over 1 at 0.3 eV, the lowest energy that is looked at, so no onset is given. A clear window, in which it stays under 1 just above the plasmon, is looked for only where the plasmon lies under 5 eV.", "The absorption of a small sphere of it in water has no strong, clear peak between 0.5 and 5 eV, but rises to 59 μm² per μm³ by 5 eV. The sphere's plasmon needs ε₁ near −3.5 and a small ε₂."]}, "run_times": {"this_property": ["r²SCAN single point with independent-particle optics (6 atoms, 9×9×9 k-mesh, 75 bands, k·p interpolation between the k-points): 39 s on 4 vCPUs (Intel Xeon)."]}}